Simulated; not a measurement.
{"material": "amorphous As₃₉Se₆₁", "family": "selector and phase-change alloys", "design": {"base": "As", "second": "Se", "second_percent": 61, "third": null, "third_percent": 0, "fourth": null, "fourth_percent": 0}, "nominal_atomic_percent": {"As": 39.0, "Se": 61.0}, "method": "One cell of this glass, which learned potentials quenched from the melt and DFT then relaxed. One cell's values scatter about the glass's. The melts were cooled under a load, which was chosen to bring six trial glasses near their measured densities. So fast a quench leaves more disorder than a real glass has, and the composition may really crystallise or unmix. VASP then calculated the cells in r²SCAN+rVV10 at one k-point, without spin. A cell counts as relaxed if no force is over 0.15 eV/Å. A learned potential proposes how the ions follow a strain or a field, and directions in which it slides are pinned. That can leave one cell's modulus a fifth too high. The moduli are Voigt's averages, an upper bound. Neighbours are counted within 0.4 Å of the sum of their covalent radii but not across four-membered rings, and their means are over the atoms. The mean bond length averages each kind of bond's median. The formation energy is from the elements' crystals and molecules, whose runs had their own cutoff and k-meshes, with no correction. The electrons' responses are plain r²SCAN's. The spectrum is of independent electrons on a finer mesh, with the empty bands raised by HSE06's shift. Tauc's line is fitted where α is 100,000 to 400,000 per cm. The index is at 1550 nm, from that spectrum alone. The index leaves out the defects' absorption, below the Tauc gap or under 0.25 eV in r²SCAN. A nearly gapless cell's index can be a fifth from the others'.", "check_against_measurements": {"summary": "Against measurements on chalcogenide films and glasses, this method's mean error, and its root-mean-square error in a change, were: density 3% low and 4% (32 cases, and 1 with no value); Young's modulus 14% low and 20% (32 cases); index 7% high and 11% (18 cases); dielectric constant κ 4% high and 24% (8 cases, and 2 with no value); Tauc gap 22% low and 29% (27 cases). Over amorphous materials of all sorts, they were 1% high and 2% for 50 bond lengths, and 1% high and 13% for 53 coordination numbers. Between like materials the Tauc gap did no better than predicting no change. There were too few cases to judge dielectric constant κ. No formation energy or thermal conductivity was compared.", "properties": {"density": {"bar": "met", "least_change_taken_as_resolved": "10%"}, "Young's modulus": {"bar": "missed, with an error in a change of 20%, against a bar of 13% and 44% for predicting no change", "least_change_taken_as_resolved": "22%"}, "refractive index": {"bar": "missed, with an error in a change of 11%, against a bar of 3.5% and 22% for predicting no change", "least_change_taken_as_resolved": "13%"}, "mean bond length": {"bar": "missed, with an error in a change of 2.7% among films, against a bar of 2% and 22% for predicting no change", "least_change_taken_as_resolved": "4%"}, "mean coordination number": {"bar": "missed, with an error in a change of 13% (15% among films), against a bar of 10% and 69% for predicting no change", "least_change_taken_as_resolved": "17%"}}, "failed": {"Tauc gap, between like materials": "an error in a change of 29%, against a bar of 9% and 24% for predicting no change"}}, "atoms_in_the_cell": {"As": 40, "Se": 62}, "density_g_per_cm3": 4.462, "youngs_modulus_gpa": 18.334, "mean_coordination": 2.392, "mean_bond_length_angstrom": 2.424, "formation_energy_ev_per_atom": -0.04, "static_dielectric_constant": 11.349, "refractive_index": 2.881, "tauc_gap_ev": 1.504, "bulk_modulus_gpa": 13.632, "shear_modulus_gpa": 7.185, "electronic_dielectric_constant": 7.864, "hse06_gap_between_levels_at_gamma_ev": 1.304, "failures": [], "structure_from_the_learned_potential": {"cubic_cell_side_angstrom": 14.307, "positions_angstrom": {"As": [[11.291, 0.999, 3.754], [0.768, 8.141, 7.249], [0.14, 14.181, 3.785], [12.032, 6.589, 6.461], [4.593, 10.278, 8.578], [10.695, 6.782, 13.721], [10.371, 10.333, 13.667], [8.543, 8.981, 10.744], [8.28, 12.198, 4.13], [13.428, 14.008, 7.308], [6.568, 5.112, 1.14], [13.112, 0.867, 11.925], [13.618, 8.466, 9.28], [12.144, 4.073, 10.822], [2.144, 7.189, 1.958], [9.209, 8.837, 3.725], [4.18, 2.594, 5.348], [13.468, 5.116, 1.194], [3.398, 8.898, 13.496], [6.072, 6.869, 8.952], [1.191, 4.16, 9.709], [3.756, 5.645, 11.364], [7.9, 0.879, 9.056], [9.638, 13.632, 0.93], [6.749, 13.753, 2.881], [12.887, 3.125, 6.299], [0.31, 11.35, 5.765], [3.122, 5.593, 5.726], [12.293, 11.693, 10.586], [10.778, 5.975, 3.106], [5.673, 11.424, 5.632], [1.473, 12.211, 9.442], [8.104, 9.329, 7.128], [4.048, 13.119, 0.768], [4.914, 13.67, 9.221], [8.676, 2.988, 12.182], [0.098, 1.909, 0.925], [8.244, 13.579, 10.937], [4.137, 9.909, 2.553], [5.091, 2.205, 1.469]], "Se": [[12.482, 12.486, 5.687], [10.013, 5.058, 0.971], [8.139, 1.435, 5.738], [1.551, 9.224, 0.685], [2.613, 10.113, 9.97], [2.586, 6.287, 9.358], [9.245, 2.643, 9.847], [12.832, 10.614, 8.527], [0.949, 0.58, 5.977], [4.77, 8.188, 7.394], [13.801, 9.12, 5.423], [6.081, 3.817, 4.48], [8.16, 10.411, 12.648], [2.323, 6.692, 12.986], [4.414, 0.915, 13.875], [1.05, 11.932, 3.55], [2.812, 14.08, 10.267], [8.666, 6.516, 4.145], [5.987, 9.613, 4.062], [1.807, 0.987, 2.427], [5.668, 1.647, 9.494], [6.356, 12.206, 1.105], [2.751, 8.415, 3.917], [13.091, 6.917, 13.941], [11.291, 8.296, 2.621], [12.008, 2.84, 12.884], [8.285, 7.085, 8.005], [4.893, 13.293, 4.355], [11.794, 9.655, 11.846], [5.244, 6.03, 4.622], [0.104, 6.448, 2.983], [3.415, 11.86, 13.264], [14.02, 1.815, 9.973], [8.942, 13.54, 6.001], [10.935, 4.456, 6.727], [10.159, 9.493, 5.882], [0.718, 0.518, 13.417], [8.826, 10.67, 9.007], [2.413, 3.813, 4.261], [6.14, 8.548, 10.72], [1.066, 4.013, 0.224], [3.471, 11.185, 6.595], [10.244, 12.112, 2.742], [3.875, 3.963, 7.334], [2.815, 3.422, 11.339], [6.548, 4.154, 11.799], [10.419, 5.75, 11.58], [11.593, 1.245, 6.998], [9.102, 2.028, 3.665], [12.788, 2.9, 3.86], [0.052, 5.903, 6.812], [6.995, 5.96, 13.19], [0.234, 12.043, 11.496], [6.043, 12.637, 11.104], [11.195, 1.154, 1.324], [7.928, 0.782, 12.784], [7.386, 2.866, 0.916], [11.143, 12.631, 13.657], [11.624, 7.262, 8.726], [5.086, 8.389, 0.938], [4.298, 4.387, 0.801], [14.057, 5.483, 11.103]]}}, "structure_relaxed_by_dft": {"cubic_cell_side_angstrom": 14.321, "positions_angstrom": {"As": [[11.348, 0.984, 3.89], [0.668, 8.149, 7.197], [0.189, 14.129, 3.775], [12.012, 6.487, 6.538], [4.658, 10.381, 8.335], [10.649, 6.67, 13.752], [10.378, 10.4, 13.696], [8.479, 8.985, 10.692], [8.278, 12.189, 4.106], [13.458, 13.91, 7.279], [6.677, 5.422, 1.172], [13.183, 0.772, 11.96], [13.586, 8.455, 9.287], [12.157, 3.933, 10.845], [2.037, 7.221, 1.931], [9.104, 8.683, 3.876], [4.153, 2.477, 5.551], [13.536, 4.967, 1.226], [3.202, 8.782, 13.369], [6.04, 6.939, 8.785], [1.139, 4.178, 9.626], [3.752, 5.644, 11.249], [7.944, 0.645, 9.327], [9.703, 13.721, 1.022], [6.86, 13.912, 2.854], [12.97, 3.023, 6.431], [0.253, 11.227, 5.728], [3.152, 5.533, 5.818], [12.315, 11.679, 10.606], [10.962, 5.985, 3.085], [5.54, 11.608, 5.366], [1.436, 12.191, 9.258], [8.071, 9.591, 7.161], [4.326, 13.38, 0.438], [4.82, 13.773, 9.114], [8.694, 3.053, 12.318], [0.212, 1.846, 0.958], [8.157, 13.572, 11.425], [3.966, 9.94, 2.423], [5.147, 2.447, 1.658]], "Se": [[12.513, 12.446, 5.594], [10.03, 4.981, 1.033], [8.127, 1.354, 5.855], [1.404, 9.229, 0.567], [2.773, 10.265, 9.871], [2.521, 6.323, 9.293], [9.304, 2.443, 10.022], [12.776, 10.614, 8.519], [0.981, 0.499, 6.0], [4.739, 8.252, 7.226], [13.585, 9.055, 5.432], [6.115, 3.677, 4.704], [8.115, 10.162, 12.774], [2.276, 6.621, 12.947], [4.462, 1.315, 13.927], [1.118, 11.894, 3.56], [2.681, 14.234, 9.959], [8.944, 6.309, 4.368], [5.921, 9.806, 3.816], [1.914, 0.836, 2.403], [5.73, 1.588, 9.632], [6.543, 12.498, 0.9], [2.698, 8.441, 3.875], [13.03, 6.846, 14.1], [11.128, 8.359, 2.589], [12.088, 2.723, 12.949], [8.26, 7.308, 7.924], [4.77, 13.412, 4.001], [11.78, 9.664, 11.867], [5.371, 5.917, 4.868], [0.093, 6.358, 3.01], [4.098, 12.211, 12.681], [14.032, 1.799, 9.984], [8.941, 13.459, 6.057], [11.008, 4.319, 6.938], [10.142, 9.574, 5.926], [0.794, 0.443, 13.435], [8.735, 10.87, 9.148], [2.483, 3.721, 4.351], [6.055, 8.585, 10.606], [1.192, 3.959, 0.314], [3.401, 11.243, 6.411], [10.271, 12.108, 2.763], [3.813, 3.909, 7.472], [2.787, 3.445, 11.266], [6.59, 4.24, 11.896], [10.368, 5.524, 11.636], [11.604, 1.152, 6.983], [9.172, 2.016, 3.816], [12.889, 2.863, 3.983], [0.017, 5.875, 6.87], [7.072, 6.13, 13.165], [0.293, 12.048, 11.384], [5.861, 12.356, 11.067], [11.321, 1.157, 1.424], [7.807, 0.854, 13.065], [7.435, 3.147, 1.126], [10.992, 12.738, 13.521], [11.579, 7.294, 8.767], [4.945, 8.433, 0.806], [4.399, 4.638, 1.006], [14.0, 5.451, 11.057]]}}, "run_times": ["melt and quench on a learned NEP in LAMMPS, and an anneal on PET-MAD-S 1.6, 6 runs (98 to 102 atoms): 662 to 705 s each on 4 vCPUs (Intel Xeon).", "r²SCAN+rVV10 relaxation in VASP, 6 runs (98 to 102 atoms): 417 to 1,875 s each on 16 vCPUs (AMD EPYC, Intel Xeon).", "r²SCAN response to a field in VASP, with no result: 59 s on 16 vCPUs (Intel Xeon).", "r²SCAN+rVV10 elastic constants in VASP, 6 runs (98 to 102 atoms): 742 to 1,023 s each on 16 vCPUs (AMD EPYC, Intel Xeon).", "HSE06 levels in VASP, 4 runs (98 to 102 atoms): 160 to 285 s each on 16 vCPUs (AMD EPYC, Intel Xeon).", "r²SCAN optical spectrum in VASP, 4 runs (98 to 102 atoms): 398 to 866 s each on 16 vCPUs (AMD EPYC, Intel Xeon).", "r²SCAN response to a field in VASP, 3 runs (98 to 102 atoms): 1,648 to 1,952 s each on 16 vCPUs (AMD EPYC, Intel Xeon).", "r²SCAN+rVV10 force constants in VASP, 3 runs (98 to 102 atoms): 415 to 756 s each on 16 vCPUs (AMD EPYC, Intel Xeon)."]}